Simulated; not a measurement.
{"layers_of": "SiH", "formula": "SiH", "series": "Only the coverage changes.", "face": "δ-Ni₂Si(100)", "about": "Part of a network of reactions for the thermal atomic layer deposition of Ni2Si on itself. The slab was cut from the crystal at rev-vdW-DF2's lattice (a = 5.016, b = 3.715, c = 7.040 Å), and is 6.9 Å thick, with its lowest 44% of atoms held and Ni outermost. In rev-vdW-DF2 it had the lowest surface energy, by only 1 to 3%, of 57 endings of 9 low-index faces that aren't polar, each in its smallest cell, at chemical potentials midway between those of the film's equilibria with its two neighbouring solids. In rev-vdW-DF2's tests of this slab with Cl, CO and an adatom, a finer k-mesh than the energies' moved an energy of adsorption by up to 0.007 eV (0.5%), a wider cell (where the site was the same) by 0.009 eV (0.7%), and more held layers by 0.07 eV (5.0%), where the percentages are of those energies' mean size. The film is taken to be this form of the crystal, though it may grow in another, or be amorphous.", "method": "Plane-wave PAW DFT in our DFT code. rev-vdW-DF2 made the structures and vibrations, from starts that learned potentials proposed, and r²SCAN+rVV10, optB88-vdW and RPBE are single points on those structures. optB88-vdW is close kin to rev-vdW-DF2, so their agreement shows little. RPBE has no dispersion, so it binds large fragments too weakly, to the slab and to each other. A star marks what is adsorbed. Energies are electronic, with no zero-point energy unless they say so. PET-MAD ran with D3 dispersion. The slab is Ni48Si24, with its lowest 32 atoms held, in a cell of 1.05 nm² by 25 Å, with a dipole correction. Its k-mesh is 2×2 shifted for structures and 3×3 for energies, which are extrapolated from a Gaussian smearing of 0.2 eV. Each energy had a search for lower electronic states. rev-vdW-DF2's also tested for a magnet, and the other methods have spin only where it found one. Each layer is the lowest that was found with every copy whole and touching the slab, and with no atom of the slab over about 1.8 Å from its site. It has to repeat with the cell, so an order that doesn't fit is missed. Copies may not come within bonding distance, of about 1.25 single bonds, except by metal, Si or B atoms, or as bare P. Nothing here tests a layer against breaking up, or against a compound of the film.", "known_errors": ["Against 9 binding energies of H, O and small molecules on Ru, Rh and Ir, derived from measurements, the mean absolute error was 0.33 eV (29% of the mean size) in rev-vdW-DF2, 0.49 (43%) in r²SCAN+rVV10, 0.33 (29%) in optB88-vdW and 0.29 (25%) in RPBE. In rev-vdW-DF2, all of them were too strong. RPBE's error is mostly that of NH₃ and two alkanes, which it binds too weakly or not at all. In rev-vdW-DF2, 7 differences between them of over 0.2 eV (0.61 on average) were 25% off, and 100% had the right sign. So rev-vdW-DF2 missed our pass mark (0.2 eV and 25%, with differences under 50% off and 85% right in sign). Trends between faces are barely tested. No measured case had a halogen, a precursor or a large ligand, or was on Mo or a compound.", "Against the 7 densest layers seen in vacuum on Ru and Rh, the mean absolute error was 0.10 of a layer (17% of the mean size) in rev-vdW-DF2, 0.14 (23%) in r²SCAN+rVV10, 0.10 (17%) in optB88-vdW and 0.08 (14%) in RPBE. Ours end where one more molecule binds by under 30 kT, partly at assumed temperatures, and Cl's and Br's were 56% and 31% too dense in rev-vdW-DF2, though slow sticking may limit the measured ones. Against 2 measured falls of binding with coverage on Ru, the mean absolute error was 0.18 eV (41% of the mean size) in rev-vdW-DF2, 0.15 (34%) in r²SCAN+rVV10, 0.18 (40%) in optB88-vdW and 0.07 (16%) in RPBE. So rev-vdW-DF2 met our pass mark (20% in the layers, and 0.2 eV and 50% in the falls). No measured case was of a large ligand, or on Mo or a compound.", "For 42 random fragments and faces, a search twice as long from another seed differed by 0.010 eV a copy on average over 216 counts (4% of their mean change with coverage), and 0.24 at worst, where no atom of the slab had moved by over 0.8 Å. Where one had, it was 0.037 eV a copy on average over 69 counts (11% of their mean change with coverage), and 0.23 at worst.", "In 54 random cases with no spin in the narrower cells, VASP's r²SCAN+rVV10 gave the changes in a copy's mean energy with coverage within 0.011 eV of this program's on average (2.4% of their mean size), and 0.05 eV at worst."], "search": "At each count the learned potential PET-MAD began 80 to 96 relaxations, of ordered and random arrangements and of changes to the lowest. Another learned potential also ranked the lowest, with short anneals. DFT relaxed up to 5 of each count, and a lower one may exist.", "reaction": "SiH4(g) → SiH* + 1.5 H2(g)", "how_to_read": "A further copy's energy is the mean for those added since the row before. Structures have z from the clean slab's highest atom. Distances between copies leave out H. Only the last listed copy vibrates, with everything else still, and it needn't be a typical one.", "clean_face_in_rev-vdW-DF2": {"sides_Å": [[10.24, 0.0], [-0.55, 10.22]], "repeats_of_its_smallest_cell": 4, "work_function_eV": 4.95, "highest_atoms_Å": "Ni 7.19 0.84 -2.36; Ni 4.50 3.40 -2.36; Ni 9.34 8.51 -2.36; Ni 1.80 5.95 -2.36; Ni 5.19 6.83 -1.86; Ni 2.49 9.38 -1.86; Ni 7.89 4.27 -1.86; Ni 0.35 1.72 -1.85; Ni 6.86 8.59 -1.33; Ni 4.71 0.92 -1.33; Ni 9.55 6.03 -1.33; Ni 2.01 3.48 -1.33; Si 8.38 10.20 -0.63; Si 6.24 2.53 -0.63; Si 0.85 7.64 -0.63; Si 3.54 5.09 -0.63; Si 4.67 8.98 -0.65; Si 2.52 1.31 -0.65; Si 7.36 6.42 -0.64; Si -0.17 3.87 -0.65; Ni 3.08 7.30 -0.69; Ni 0.39 9.86 -0.69; Ni 5.78 4.75 -0.69; Ni 8.47 2.20 -0.69; Ni 6.74 0.36 0.00; Ni 4.04 2.91 0.00; Ni 8.88 8.02 0.00; Ni 1.34 5.47 0.00"}, "layers": [{"copies": 1, "per_nm²": 1.0, "each_further_copy_eV": {"rev-vdW-DF2": -0.93, "r²SCAN+rVV10": -1.07, "optB88-vdW": -0.76, "RPBE": -0.64, "range": "0.43 eV, 51% of their mean size (0.31 eV without RPBE)", "signs": "agree"}, "in_rev-vdW-DF2": {"copies_by_their_bonds": {"Si to 4 Ni and 3 Si": 1}, "bonds_to_the_slab_Å": {"Si–Ni": "2.33 to 2.67", "Si–Si": "2.52 to 2.65"}, "mean_bader_charge_e": 0.31, "work_function_eV": 4.9, "largest_move_of_a_slab_atom_Å": 0.23, "the_last_copy's_wavenumbers_cm-1": "159 268 292 506 552 2123", "structure_Å": "Si 5.24 6.88 0.34; H 5.45 7.10 1.80"}}, {"copies": 4, "per_nm²": 3.8, "each_further_copy_eV": {"rev-vdW-DF2": -0.97, "r²SCAN+rVV10": -1.05, "optB88-vdW": -0.82, "RPBE": -0.64, "range": "0.41 eV, 47% of their mean size (0.23 eV without RPBE)", "signs": "agree"}, "mean_of_all_copies_eV": {"rev-vdW-DF2": -0.96, "r²SCAN+rVV10": -1.05, "optB88-vdW": -0.81, "RPBE": -0.64}, "in_rev-vdW-DF2": {"copies_by_their_bonds": {"Si to 2 Ni": 2, "Si to 4 Ni and 3 Si": 1, "Si to 3 Ni": 1}, "bonds_to_the_slab_Å": {"Si–Ni": "2.24 to 2.66", "Si–Si": "2.49 to 2.76"}, "to_the_nearest_other_copy_Å": "2.36 to 3.50", "contacts_of_bonding_length_between_copies": {"Si–Si": 3}, "mean_bader_charge_e": 0.26, "work_function_eV": 4.86, "largest_move_of_a_slab_atom_Å": 0.55, "the_last_copy_is_bonded": "Si to 2 Ni", "the_last_copy's_wavenumbers_cm-1": "211 303 310 507 593 2091", "structure_Å": "Si 5.28 6.94 0.38; H 5.50 7.22 1.83; Si 7.42 2.09 1.56; H 8.07 1.72 2.87; Si 5.01 1.26 1.26; H 4.29 0.49 2.33; Si 5.68 3.67 1.60; H 5.29 4.32 2.90"}}, {"copies": 6, "per_nm²": 5.7, "each_further_copy_eV": {"rev-vdW-DF2": -0.94, "r²SCAN+rVV10": -1.04, "optB88-vdW": -0.75, "RPBE": -0.58, "range": "0.46 eV, 56% of their mean size (0.29 eV without RPBE)", "signs": "agree"}, "mean_of_all_copies_eV": {"rev-vdW-DF2": -0.95, "r²SCAN+rVV10": -1.05, "optB88-vdW": -0.79, "RPBE": -0.62}, "in_rev-vdW-DF2": {"copies_by_their_bonds": {"Si to 3 Ni": 2, "Si to 2 Ni": 2, "Si to 4 Ni and 1 Si": 1, "Si to 3 Ni and 3 Si": 1}, "bonds_to_the_slab_Å": {"Si–Ni": "2.22 to 2.76", "Si–Si": "2.48 to 2.84"}, "to_the_nearest_other_copy_Å": "2.42 to 2.48", "contacts_of_bonding_length_between_copies": {"Si–Si": 6}, "mean_bader_charge_e": 0.25, "work_function_eV": 4.68, "largest_move_of_a_slab_atom_Å": 0.74, "the_last_copy_is_bonded": "Si to 2 Ni", "the_last_copy's_wavenumbers_cm-1": "246 291 328 538 553 2124", "structure_Å": "Si 9.41 0.48 1.01; H 9.93 1.02 2.32; Si 7.21 8.96 1.31; H 6.90 8.63 2.74; Si 2.23 3.71 1.18; H 1.57 3.00 2.32; Si 4.95 6.57 0.74; H 5.72 7.38 1.73; Si 4.57 4.35 1.69; H 5.18 4.14 3.05; Si 2.75 6.08 1.69; H 2.50 6.67 3.05"}}, {"copies": 8, "per_nm²": 7.6, "each_further_copy_eV": {"rev-vdW-DF2": -1.13, "r²SCAN+rVV10": -1.11, "optB88-vdW": -1.05, "RPBE": -0.72, "range": "0.41 eV, 41% of their mean size (0.08 eV without RPBE)", "signs": "agree"}, "mean_of_all_copies_eV": {"rev-vdW-DF2": -1.0, "r²SCAN+rVV10": -1.06, "optB88-vdW": -0.85, "RPBE": -0.65}, "in_rev-vdW-DF2": {"copies_by_their_bonds": {"Si to 2 Ni": 4, "Si to 3 Ni": 2, "Si to 3 Ni and 3 Si": 1, "Si to 3 Ni and 2 Si": 1}, "bonds_to_the_slab_Å": {"Si–Ni": "2.27 to 2.85", "Si–Si": "2.81 to 2.85"}, "to_the_nearest_other_copy_Å": "2.36 to 2.52", "contacts_of_bonding_length_between_copies": {"Si–Si": 7}, "mean_bader_charge_e": 0.25, "work_function_eV": 4.87, "largest_move_of_a_slab_atom_Å": 0.53, "the_last_copy_is_bonded": "Si to 2 Ni", "the_last_copy's_wavenumbers_cm-1": "199 296 307 509 579 2082", "structure_Å": "Si 5.10 6.73 1.02; H 4.70 6.31 2.41; Si 7.32 -1.73 1.19; H 7.51 -1.54 2.68; Si 5.01 1.14 1.19; H 4.32 0.36 2.26; Si 9.76 6.34 1.19; H 9.00 5.60 2.26; Si 0.20 8.81 1.56; H -0.22 9.43 2.86; Si 1.86 7.14 1.68; H 2.34 6.72 3.04; Si 5.68 3.52 1.68; H 5.25 3.98 3.04; Si 7.44 1.96 1.56; H 8.08 1.57 2.87"}}, {"copies": 10, "per_nm²": 9.6, "each_further_copy_eV": {"rev-vdW-DF2": -0.68, "r²SCAN+rVV10": -0.86, "optB88-vdW": -0.46, "RPBE": -0.18, "range": "0.68 eV, 125% of their mean size (0.40 eV without RPBE)", "signs": "agree"}, "mean_of_all_copies_eV": {"rev-vdW-DF2": -0.93, "r²SCAN+rVV10": -1.02, "optB88-vdW": -0.77, "RPBE": -0.55}, "in_rev-vdW-DF2": {"copies_by_their_bonds": {"Si to 2 Ni": 4, "Si to 3 Ni and 3 Si": 2, "Si to 3 Ni and 2 Si": 2, "Si to 3 Ni": 2}, "bonds_to_the_slab_Å": {"Si–Ni": "2.22 to 2.82", "Si–Si": "2.79 to 2.90"}, "to_the_nearest_other_copy_Å": "2.39 to 3.48", "contacts_of_bonding_length_between_copies": {"Si–Si": 9}, "mean_bader_charge_e": 0.27, "work_function_eV": 4.53, "largest_move_of_a_slab_atom_Å": 0.64, "the_last_copy_is_bonded": "Si to 2 Ni", "the_last_copy's_wavenumbers_cm-1": "245 295 331 534 572 2118", "structure_Å": "Si 5.02 6.76 1.01; H 4.64 6.27 2.39; Si 7.30 -1.78 1.21; H 7.47 -1.57 2.70; Si 4.92 1.06 1.13; H 4.25 0.35 2.26; Si 9.87 6.52 1.32; H 9.43 6.06 2.68; Si 0.25 8.94 1.53; H -0.15 9.52 2.86; Si 1.98 7.28 1.65; H 2.42 6.92 3.04; Si 7.62 3.95 0.77; H 8.38 4.72 1.79; Si 5.43 3.43 1.74; H 5.22 3.89 3.14; Si 2.01 3.59 1.08; H 1.29 2.76 2.11; Si 7.27 1.70 1.68; H 7.80 1.49 3.06"}}, {"copies": 12, "per_nm²": 11.5, "each_further_copy_eV": {"rev-vdW-DF2": -0.36, "r²SCAN+rVV10": -0.44, "optB88-vdW": -0.15, "RPBE": 0.08, "range": "0.52 eV, 202% of their mean size (0.29 eV without RPBE)", "signs": "differ, but only by RPBE's"}, "mean_of_all_copies_eV": {"rev-vdW-DF2": -0.84, "r²SCAN+rVV10": -0.93, "optB88-vdW": -0.67, "RPBE": -0.45}, "in_rev-vdW-DF2": {"copies_by_their_bonds": {"Si to 3 Ni and 3 Si": 4, "Si to 2 Ni": 4, "Si to 3 Ni": 2, "Si to 3 Ni and 2 Si": 2}, "bonds_to_the_slab_Å": {"Si–Ni": "2.23 to 2.81", "Si–Si": "2.81 to 2.91"}, "to_the_nearest_other_copy_Å": "2.40 to 2.44", "contacts_of_bonding_length_between_copies": {"Si–Si": 12}, "mean_bader_charge_e": 0.26, "work_function_eV": 4.38, "largest_move_of_a_slab_atom_Å": 0.63, "the_last_copy_is_bonded": "Si to 3 Ni and 2 Si", "the_last_copy's_wavenumbers_cm-1": "238 259 307 521 579 1994", "structure_Å": "Si 5.05 6.68 1.03; H 4.64 6.25 2.43; Si 0.01 8.59 1.73; H -0.21 9.07 3.12; Si 7.23 1.75 1.73; H 7.72 1.55 3.12; Si 9.78 6.26 1.25; H 9.41 5.87 2.65; Si 4.93 1.16 1.25; H 4.56 0.77 2.65; Si 0.20 1.56 1.04; H -0.20 1.14 2.43; Si 7.57 3.95 0.72; H 8.30 4.72 1.76; Si 2.19 9.05 0.72; H 2.91 9.82 1.76; Si 5.40 3.48 1.72; H 5.18 3.97 3.12; Si 1.84 6.85 1.72; H 2.34 6.66 3.12; Si 1.85 3.30 1.20; H 2.05 3.51 2.69; Si 6.69 8.41 1.21; H 6.89 8.63 2.69"}}, {"copies": 14, "per_nm²": 13.4, "mean_of_all_copies_eV": {"rev-vdW-DF2": -0.62, "r²SCAN+rVV10": -0.69, "optB88-vdW": -0.44, "RPBE": -0.22}, "in_rev-vdW-DF2": {"copies_by_their_bonds": {"Si to 2 Ni": 6, "Si to 3 Ni and 3 Si": 3, "Si to 1 Ni and 1 Si": 2, "Si to 3 Ni": 2, "Si to 4 Ni and 1 Si": 1}, "bonds_to_the_slab_Å": {"Si–Ni": "2.25 to 2.43", "Si–Si": "2.46 to 2.85"}, "to_the_nearest_other_copy_Å": "2.30 to 2.67", "contacts_of_bonding_length_between_copies": {"Si–Si": 18}, "mean_bader_charge_e": 0.24, "work_function_eV": 4.35, "largest_move_of_a_slab_atom_Å": 1.32, "the_last_copy_is_bonded": "Si to 2 Ni", "the_last_copy's_wavenumbers_cm-1": "298 306 314 535 618 2113", "structure_Å": "Si 0.44 8.65 1.88; H 0.18 8.85 3.34; Si 0.60 1.98 1.94; H 0.36 1.70 3.41; Si 7.42 7.51 1.55; H 7.55 6.80 2.87; Si 5.75 9.09 1.55; H 5.04 9.18 2.87; Si 4.96 1.59 1.22; H 4.52 1.12 2.58; Si 10.21 6.31 1.22; H 9.77 5.85 2.58; Si 5.15 6.78 0.59; H 4.74 6.35 1.98; Si 2.28 9.37 0.53; H 3.24 9.86 1.57; Si 7.89 4.06 0.53; H 8.32 5.04 1.56; Si 2.21 3.68 1.73; H 2.62 4.11 3.13; Si 5.55 3.89 1.60; H 5.47 4.50 2.97; Si 2.24 7.03 1.60; H 2.85 6.98 2.97; Si 8.24 10.04 1.37; H 8.25 10.06 2.87; Si 7.27 2.18 1.88; H 7.48 1.93 3.34"}}, {"copies": 16, "per_nm²": 15.3, "mean_of_all_copies_eV": {"rev-vdW-DF2": -0.4, "r²SCAN+rVV10": -0.48, "optB88-vdW": -0.22, "RPBE": 0.01}, "in_rev-vdW-DF2": {"copies_by_their_bonds": {"Si to 2 Ni": 6, "Si to 3 Ni and 3 Si": 4, "Si to 1 Ni and 1 Si": 4, "Si to 3 Ni": 2}, "bonds_to_the_slab_Å": {"Si–Ni": "2.26 to 2.54", "Si–Si": "2.51 to 2.86"}, "to_the_nearest_other_copy_Å": "2.39 to 2.46", "contacts_of_bonding_length_between_copies": {"Si–Si": 24}, "mean_bader_charge_e": 0.19, "work_function_eV": 4.04, "largest_move_of_a_slab_atom_Å": 0.85, "the_last_copy_is_bonded": "Si to 1 Ni and 1 Si", "the_last_copy's_wavenumbers_cm-1": "247 310 324 528 608 2084", "structure_Å": "Si 2.15 7.20 1.68; H 2.67 7.20 3.08; Si 0.33 8.92 1.68; H 0.30 9.45 3.08; Si 2.91 4.42 1.95; H 3.04 4.56 3.44; Si 7.75 9.53 1.96; H 7.89 9.67 3.45; Si 0.17 1.53 0.73; H -0.38 0.95 2.06; Si 7.54 2.09 1.68; H 8.07 2.09 3.08; Si 2.43 9.31 0.58; H 3.17 10.09 1.61; Si 5.73 3.81 1.68; H 5.70 4.34 3.08; Si 5.01 6.64 0.74; H 4.46 6.06 2.06; Si 5.46 8.86 1.69; H 4.68 8.87 2.97; Si 5.24 1.48 1.34; H 4.87 1.09 2.75; Si 7.21 7.21 1.69; H 7.26 6.43 2.97; Si 10.09 6.59 1.34; H 9.71 6.20 2.75; Si 7.82 4.20 0.59; H 8.56 4.99 1.62; Si 0.62 3.75 1.68; H -0.16 3.76 2.97; Si 2.36 2.10 1.68; H 2.42 1.32 2.96"}}, {"copies": 18, "per_nm²": 17.2, "mean_of_all_copies_eV": {"rev-vdW-DF2": -0.15, "r²SCAN+rVV10": -0.16, "optB88-vdW": 0.02, "RPBE": 0.25}, "in_rev-vdW-DF2": {"copies_by_their_bonds": {"Si to 1 Ni": 6, "Si to 3 Ni and 1 Si": 4, "Si to 3 Ni and 3 Si": 2, "Si to 2 Ni": 2, "Si to 3 Ni and 2 Si": 2, "Si to 1 Ni and 1 Si": 2}, "bonds_to_the_slab_Å": {"Si–Ni": "2.22 to 2.61", "Si–Si": "2.53 to 2.87"}, "to_the_nearest_other_copy_Å": "2.31 to 2.53", "contacts_of_bonding_length_between_copies": {"Si–Si": 26, "H–Si": 4}, "mean_bader_charge_e": 0.2, "work_function_eV": 4.5, "largest_move_of_a_slab_atom_Å": 1.13, "the_last_copy_is_bonded": "Si to 3 Ni and 1 Si", "the_last_copy's_wavenumbers_cm-1": "234 301 326 581 737 1925", "structure_Å": "Si 10.40 1.62 0.49; H 9.48 1.75 2.01; Si 4.22 4.34 2.34; H 4.25 3.65 3.67; Si 2.69 6.06 2.17; H 2.15 6.20 3.58; Si 1.07 10.19 2.52; H 1.74 9.22 3.48; Si 0.24 7.17 1.41; H 0.54 7.46 2.85; Si 5.63 2.07 1.41; H 5.93 2.35 2.85; Si 7.88 3.81 0.71; H 7.82 2.71 1.91; Si 8.08 0.95 2.17; H 7.55 1.09 3.58; Si 5.01 6.73 0.49; H 4.09 6.86 2.01; Si 9.07 9.45 2.34; H 9.09 8.76 3.67; Si 2.49 8.92 0.70; H 2.43 7.81 1.91; Si 8.19 6.61 2.39; H 8.41 6.97 3.83; Si 6.47 5.08 2.52; H 7.13 4.12 3.49; Si 4.29 9.92 1.83; H 4.48 9.19 3.13; Si 6.48 8.41 1.26; H 6.48 8.43 2.79; Si 9.68 4.81 1.83; H 9.87 4.08 3.14; Si 3.35 1.50 2.39; H 3.57 1.86 3.83; Si 1.64 3.30 1.26; H 1.64 3.32 2.79"}}], "denser_layers": "The search stopped once further copies bound over 3.5 eV more weakly than a lone one on PET-MAD. The last rows may lie past any real saturation.", "unevenness": "In rev-vdW-DF2 these counts lie above patches of a thinner and a denser layer: 4 (0.15 eV a cell), 6 (0.26 eV a cell). Either the copies gather into islands, or the denser layer rebuilds the face, or the cell or the search missed a lower arrangement.", "lower_structures": ["In rev-vdW-DF2, with 18 in the cell, a start in which a copy broke up ended 1.71 eV a cell lower, so that layer is at best metastable."], "whether_the_methods_agree_on_further_copies": {"margin_eV": 0.05, "on_each_member's_sign": {"agree": 5, "disagree": 1}, "on_each_pair's_order": {"agree": 11, "disagree": 0, "too_close_to_tell": 4}}, "doubts": ["Some of these results are doubtful; see the notes after them."], "notes_on_the_results": {"doubts": ["The layer of 17 has no energy. In DFT a copy rose out of contact with the slab.", "With 14, 16, 18 in the cell, atoms of the slab move by up to 1.3 Å, which the listed structures don't show. So those energies include a lifting of atoms or a rebuilding of the face, which wasn't searched for itself. They can lie several eV a cell above the lowest, so no further copy's energy is listed between such a row and the next."]}, "run_times": ["a search for a fragment's layers with the learned potential PET-MAD (108 atoms): 3,267 s on 16 vCPUs (AMD EPYC).", "anneals by molecular dynamics, and relaxations with a learned potential, and not DFT, 10 runs (74 to 108 atoms): 107 to 138 s each on one shared H100.", "relaxations with a learned potential, and not DFT, 10 runs (74 to 108 atoms): 1 to 2 s each on one shared H100.", "rev-vdW-DF2 relaxation of a slab in our DFT code, 37 runs (72 to 108 atoms): 23 to 221 s each on 16 vCPUs (AMD EPYC).", "rev-vdW-DF2 single point on a slab in our DFT code, with a search for lower electronic states, 11 runs (72 to 108 atoms): 17 to 433 s each on 16 vCPUs (AMD EPYC, Intel Xeon).", "r²SCAN+rVV10 single point on a slab in our DFT code, with a search for lower electronic states, 10 runs (72 to 108 atoms): 100 to 258 s each on 16 vCPUs (AMD EPYC).", "optB88-vdW single point on a slab in our DFT code, with a search for lower electronic states, 10 runs (72 to 108 atoms): 37 to 97 s each on 16 vCPUs (AMD EPYC).", "RPBE single point on a slab in our DFT code, with a search for lower electronic states, 10 runs (72 to 108 atoms): 30 to 78 s each on 16 vCPUs (AMD EPYC).", "rev-vdW-DF2 force constants of an adsorbate by finite differences in our DFT code, 9 runs (74 to 108 atoms): 157 to 277 s each on 16 vCPUs (AMD EPYC)."]}